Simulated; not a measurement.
{"formula": "KAgCl4", "space_group": "C2/c", "property": "Bader charges", "method": {"name": "r²SCAN+rVV10, with Bader's analysis of the density", "program": "our DFT code", "known_error": "In our tests on over 100 crystals, our DFT code's and VASP's mean charges of an element differed by 0.01 e in the median, and by about 0.3 e at most, in perchlorates, where our DFT code's match a calculation with all the electrons."}, "notes": ["A Bader charge is not an oxidation state: in a salt it's usually smaller, and in an alloy it also counts how the atoms share the space.", "Our own script averages the atoms' charges, and gives any maximum of the density on a bond between two like atoms of a non-metal or metalloid to those atoms.", "The remaining notes are on the crystal's structure and ground state.", "The gap of a halide in r²SCAN+rVV10 is typically 25 to 35% too narrow, by our tests."], "structure": {"cell": {"a": 12.324, "b": 5.558, "c": 9.383, "beta": 102}, "sites": [["K", "4e", 0, 0.2628, 0.25], ["Ag", "4c", 0.25, 0.25, 0], ["Cl", "8f", 0.0594, 0.2419, 0.9316], ["Cl", "8f", 0.2374, 0.4294, 0.6553]], "relaxed_in": "r²SCAN+rVV10", "starting_structure": "a calculated one from the Alexandria database"}, "values": {"mean_charges_e": {"K": 0.88, "Ag": 0.92, "Cl": -0.45}, "mean_basin_volumes_Å3": {"K": 21.2, "Ag": 17.5, "Cl": 29.6}}, "ground_state": {"method": "r²SCAN+rVV10", "program": "our DFT code", "energy_above_hull_meV_per_atom": 30, "magnetic_order": "none"}, "run_times": {"this_property": ["Our DFT code, r²SCAN+rVV10 single point with Bader charges (12 atoms, 120 k-points): 10 s on 16 vCPUs (Intel Xeon)."]}}